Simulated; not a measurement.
{"material": "amorphous In₇₈Al₁₃Mg₉ oxide", "nominal_atomic_percent": {"Al": 5.3, "In": 31.77, "Mg": 3.67, "O": 59.27}, "how_its_cells_were_made": "The learned potential PET-MAD-S 1.6 cooled 6 melts of about 100 atoms (starting temperature 3100 to 3600 K) at 68 to 210 K/ps, with its pressure corrected to DFT's, to 45% of their starting temperature, and then to 300 K in a few ps. VASP, in r²SCAN+rVV10 without spin, then relaxed each glass's atoms and volume at 0 K. Springs kept the hot anions from pairing. So fast a quench leaves more disorder than a real glass has, and the composition may really crystallise or unmix.", "cells": 6, "density": {"method": "The volume that VASP's r²SCAN+rVV10 gave after the learned potential's quench.", "known_error": "It was 4% from the measured density (root mean square) in 45 oxide glasses and dense films.", "g_per_cm3": 6.18}, "thermal_conductivity": {"method": "Calculated by the harmonic theory of Allen and Feldman, in r²SCAN+rVV10 without spin, by our plane-wave PAW DFT code. That relaxed each cell's atoms again at its volume, to 0.003 eV/Å, and found its force constants by perturbation theory, at 500 eV and Γ. They were interpolated to 4×4×4 wavevectors, with the long-ranged forces of the Born charges. A mode's diffusivity sums its couplings to the others by the heat flux, and we gave that sum's delta function a Gaussian's standard deviation of 1 to 1.1 meV, which is four spacings of the lower half of the modes. The modes have Bose–Einstein statistics, and the structure is frozen at every temperature. Anharmonicity, the long free paths of sound waves, any electrons' heat and a film's interfaces are left out.", "known_error": "It usually reads low, and it failed its check on films. For about 55 bulk oxide glasses at room temperature, it gave a median 0.8 of the measured value, and 0.65 to 1.1 for eight in ten. About a quarter of those were measured as diffusivities, which we multiplied by our own heat capacities. For 19 oxide and nitride films the median was 0.8 too, but that range was 0.5 to 1.6, and it predicted the changes between one laboratory's films no better than assuming none. In–Zn and In–Ga–Zn oxides read 0.45 to 0.75, and no oxide of Hf or Zr could be checked. Other temperatures are nearly unchecked, and the cold values can be much lower still, as Si₃N₄'s was at 100 K.", "numerical_tests": "In tests on three to fourteen oxide cells each, other k-points, a higher cutoff or HSE06 moved the value at 300 K by under 2%. Twice the atoms moved Al₂O₃'s by 2%, and SiO₂'s by −1 ± 8%. VASP's force constants, with our own sum, agreed within 3% in two cells.", "at_300_k_w_per_m_k": 0.756, "its_standard_error_over_the_cells": 0.008, "by_cell_at_300_k_w_per_m_k": {"1": 0.774, "2": 0.759, "3": 0.777, "4": 0.723, "5": 0.753, "6": 0.746}, "thermal_diffusivity_at_300_k_mm2_per_s": 0.306, "by_temperature_w_per_m_k": {"100 K": 0.412, "150 K": 0.548, "200 K": 0.644, "250 K": 0.71, "300 K": 0.756, "400 K": 0.811, "500 K": 0.84, "600 K": 0.858}}, "minimum_thermal_conductivity": {"method": "Cahill and Pohl's formula, for comparison, with the speeds of sound from Voigt's averages of VASP's r²SCAN+rVV10 elastic constants. For those a learned potential proposed how the ions follow a strain.", "known_error": "For about 75 oxides and nitrides, the value at 300 K was a median 1.0 times the measured one, and 0.7 to 1.6 for eight in ten. Such cells' Young's moduli average about a fifth under the measured ones, so the speeds are probably a tenth low.", "longitudinal_and_transverse_speeds_km_per_s": [5.13, 2.59], "at_300_k_w_per_m_k": 0.93, "at_high_temperature_w_per_m_k": 1.0}, "thermodynamics": {"method": "Our harmonic sums over the same r²SCAN+rVV10 modes of our DFT code, at constant volume.", "known_error": "They weren't checked against measurements. They leave out anharmonicity, expansion, the glass transition and the configurational entropy.", "heat_capacity_j_per_g_k": {"100 K": 0.171, "150 K": 0.254, "200 K": 0.319, "250 K": 0.366, "300 K": 0.4, "400 K": 0.443, "500 K": 0.466, "600 K": 0.481}, "vibrational_entropy_at_300_k_j_per_k_and_mole_of_atoms": 20.9, "zero_point_energy_mev_per_atom": 64.6}, "vibrations": {"method": "Our sums over the same harmonic r²SCAN+rVV10 modes and Allen–Feldman diffusivities of our DFT code, with the cells pooled. A participation ratio is 1 where all atoms share a mode's energy equally.", "known_error": "They weren't checked against measurements. In four cells of various glasses, VASP's wavenumbers agreed within about 5 cm⁻¹ (root mean square). So small a cell describes the lowest band poorly, and overstates a localised mode's participation ratio.", "columns": ["per cent of the modes", "their mean diffusivity in mm²/s", "per cent of the conductivity at 300 K", "their mean participation ratio at Γ", "per cent of the infrared intensity at Γ, by the Born charges of every cell"], "by_wavenumber_per_cm": {"0 to 50": [1.7, 0.902, 6.3, 0.18, 0.3], "50 to 100": [8.6, 0.477, 17.1, 0.24, 1.2], "100 to 150": [11.4, 0.404, 18.9, 0.29, 2.0], "150 to 200": [9.3, 0.35, 13.0, 0.33, 4.2], "200 to 250": [7.6, 0.247, 7.2, 0.35, 5.8], "250 to 300": [6.7, 0.2, 4.9, 0.33, 7.3], "300 to 350": [7.7, 0.219, 5.8, 0.32, 9.2], "350 to 400": [7.5, 0.253, 6.2, 0.31, 13.2], "400 to 450": [6.9, 0.27, 5.6, 0.31, 13.1], "450 to 500": [7.0, 0.261, 5.1, 0.29, 13.8], "500 to 550": [6.7, 0.235, 4.0, 0.27, 9.6], "550 to 600": [6.2, 0.212, 3.0, 0.24, 5.7], "600 to 650": [5.0, 0.156, 1.7, 0.16, 4.1], "650 to 700": [3.4, 0.09, 0.6, 0.1, 2.9], "700 to 750": [2.1, 0.086, 0.3, 0.07, 2.9], "750 to 800": [1.4, 0.066, 0.1, 0.04, 2.8], "800 to 850": [0.8, 0.042, 0.0, 0.04, 1.7], "850 to 900": [0.2, 0.018, 0.0, 0.03, 0.4]}}, "dielectric_response": {"method": "Perturbation theory in r²SCAN+rVV10 by our DFT code, on a shifted 2×2×2 mesh, with the ions' part from the harmonic modes at Γ. One soft mode can dominate that part in a cell, so these are medians over every cell.", "known_error": "These weren't themselves checked against measurements. In 356 oxide cells both constants were a median 2% above those of a method in VASP, whose static constant erred by about 25% against measured oxides. That one was 1.6 to 1.8 times too high for five of nine films with much La or Zr, and only 0.4 to 0.6 of the four highest measured constants, those of Nb₂O₅, SrTa₂O₆, LaLuO₃ and a bismuth borate.", "electronic_dielectric_constant": 4.13, "static_dielectric_constant": 14.6, "mean_born_charges_e": {"Al": 2.79, "In": 3.22, "Mg": 2.05, "O": -2.1}}, "notes_on_the_results": {"remarks": ["1 of the 6 melts showed Bragg peaks at first, and ended amorphous only when cooled again, faster."]}, "run_times": ["r²SCAN+rVV10 relaxation, perturbation theory with a field and Allen–Feldman sums in our DFT code, 6 runs (98 to 103 atoms): 543 to 780 s each on 16 vCPUs (AMD EPYC)."]}